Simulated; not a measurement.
{"formula": "La4PtAl", "space_group": "P2_1/m", "property": "relaxed structure and formation energy", "method": {"name": "r²SCAN", "program": "dft", "known_error": "On alloys and other crystals with few anions or none in our tests, it missed measured formation enthalpies by 0.05 eV per atom and volumes by 1.5% on average. Its competing phases and elements may have used any of our builds. Put on one zero, their energies agreed within 0.13 meV per atom in nine of ten, but about one magnetic run in fifty ended in another state."}, "notes": ["The values with spin–orbit coupling rest on a further run, with no atom moved. All the others leave it out.", "The hull is built from a list of measured and predicted phases of these elements, in the same method. Most of those were relaxed by a learned potential and then loosely by DFT, which in a few left the potential's cell as it was.", "In our tests the cohesive energies of 22 transition metals missed by 0.4 eV per atom on average, and a compound carries its elements' errors in proportion.", "The states at the Fermi level are averaged over about 0.1 eV.", "A label such as La1 counts that element's sites, in the structure's order.", "The formation energy is relative to double hcp La, fcc Pt and fcc Al.", "Our list of phases has no other structure of this formula, so none was compared."], "values": {"formation_energy_eV_per_atom": -0.552, "energy_above_hull_meV_per_atom": 78, "cohesive_energy_eV_per_atom": 4.72, "band_gap_eV": 0.0, "states_at_fermi_level_per_eV_per_atom": 0.99, "unenhanced_sommerfeld_coefficient_mJ_per_K2_per_mol_of_atoms": 2.33, "density_g_per_cm3": 7.27, "volume_Å3_per_atom": 29.62, "magnetic_order": "none", "formation_energy_with_spin_orbit_eV_per_atom": -0.544, "band_gap_with_spin_orbit_eV": 0.0, "states_at_fermi_level_with_spin_orbit_per_eV_per_atom": 0.98, "dimensions_of_bonding": 3, "is_polar": false, "nearest_neighbours_Å": {"La–Pt": 2.82, "La–Al": 3.21}, "neighbours": {"La1": "2 Pt at 2.82 and 3.04 Å, 1 Al at 3.21 Å and 7 La at 3.57 to 4.03 Å [2 more Pt at 3.80 Å]", "La2": "1 Pt at 2.98 Å, 4 Al (1 at 3.27, 1 at 3.29 and 2 at 3.70 Å) and 7 La at 3.50 to 4.03 Å", "La3": "2 Pt at 3.13 and 3.31 Å, 8 La at 3.36 to 4.02 Å and 3 Al (2 at 3.40 and 1 at 3.60 Å)", "Pt": "7 La at 2.82 to 3.31 Å", "Al": "11 La at 3.21 to 3.70 Å"}, "lowest_mixture_of_other_formulas": [{"formula": "La7Pt3", "space_group": "P6_3mc", "share_of_atoms": 0.556, "formation_energy_eV_per_atom": -0.844, "structure_is_from": "the Materials Project"}, {"formula": "La3Al", "space_group": "P6_3/mmc", "share_of_atoms": 0.222, "formation_energy_eV_per_atom": -0.259, "structure_is_from": "the Materials Project"}, {"formula": "LaAl", "space_group": "Cmcm", "share_of_atoms": 0.222, "formation_energy_eV_per_atom": -0.466, "structure_is_from": "the Materials Project"}], "energy_above_that_mixture_meV_per_atom": 78}, "structure": {"cell": {"a": 5.546, "b": 7.376, "c": 8.788, "beta": 98.73}, "sites": [["La", "2e", 0.1679, 0.25, 0.0485], ["La", "2e", 0.7843, 0.25, 0.6207], ["La", "4f", 0.3258, 0.5225, 0.734], ["Pt", "2e", 0.6634, 0.25, 0.9399], ["Al", "2e", 0.2337, 0.25, 0.4183]], "relaxed_in": "r²SCAN", "before_relaxation": {"source": "a calculated one from the Alexandria database", "space_group": "P2_1/m", "cell": {"a": 5.586, "b": 7.273, "c": 8.831, "beta": 99.15}, "sites": [["La", "2e", 0.1606, 0.25, 0.0506], ["La", "2e", 0.7868, 0.25, 0.6227], ["La", "4f", 0.3268, 0.5229, 0.7316], ["Pt", "2e", 0.6541, 0.25, 0.9409], ["Al", "2e", 0.2323, 0.25, 0.4194]]}}, "notes_on_the_results": {"notes": ["DFT reaches this structure both by itself and after a learned potential has taken the relaxation's first steps. No distortion of lower symmetry was looked for, except any that an order of spins or orbitals brings, so the crystal may be unstable against one.", "No lower state came from starting with parallel or opposed spins."]}, "run_times": {"relaxation_and_ground_state": ["The learned potential PET-MAD, first guess at the structure, which DFT may not use (12 atoms): 10 s on 4 vCPUs (AMD EPYC).", "r²SCAN single point, 3 runs (12 atoms): from 30 s (90 k-points, light settings) to 90 s (24 k-points, spin-polarised) on 4 vCPUs (Intel Xeon), summing to 3.3 min.", "r²SCAN single point, 20 runs (12 atoms): from 12 s to 82 s (both of those: 90 k-points, spin-polarised, light settings) on 16 vCPUs, summing to 10 min.", "r²SCAN relaxation, 2 runs (12 atoms): 8 s (40 k-points, 5 steps) and 23 s (120 k-points, 8 steps) on 16 vCPUs (AMD EPYC).", "r²SCAN single point with band energies (12 atoms, 126 k-points, bands at 216 k-points): 16 s on 16 vCPUs (AMD EPYC).", "r²SCAN single point with density of states (12 atoms, 60 k-points, 480-point k-mesh for the density of states): 17 s on 16 vCPUs (AMD EPYC).", "r²SCAN+SOC single point with density of states (12 atoms, 60 k-points, 480-point k-mesh for the density of states): 3.6 min on 16 vCPUs (Intel Xeon).", "Together these used 4.3 vCPU-hours."]}}